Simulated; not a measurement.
{"formula": "Cs2ZrIBr5", "space_group": "I4mm", "property": "relaxed structure and formation energy", "method": {"name": "r²SCAN+rVV10", "program": "dft"}, "notes": ["A learned potential took the relaxation's first steps, and DFT finished it. No distortion of lower symmetry was looked for, except any that an order of spins or orbitals brings, so the crystal may be unstable against one.", "The values with spin–orbit coupling rest on a further run, with no atom moved. All the others leave it out.", "The hull is built from a list of measured and predicted phases of these elements, in the same method. Most of those were relaxed by a learned potential and then loosely by DFT, which in a few left the potential's cell as it was.", "In our tests the cohesive energies of 22 transition metals missed by 0.4 eV per atom on average, and a compound carries its elements' errors in proportion.", "A label such as Br1 counts that element's sites, in the structure's order.", "Our list of phases has no other structure of this formula, so none was compared.", "The gap of a halide in r²SCAN+rVV10 is typically 25 to 35% too narrow, by our tests.", "With spin–orbit coupling a gap in r²SCAN+rVV10 is usually too narrow, so it needn't be nearer the real one than the gap without."], "values": {"formation_energy_eV_per_atom": -1.843, "energy_above_hull_meV_per_atom": 7, "cohesive_energy_eV_per_atom": 3.67, "band_gap_eV": 2.54, "gap_is_direct": false, "least_direct_gap_eV": 2.57, "density_g_per_cm3": 4.46, "volume_Å3_per_atom": 36.54, "magnetic_order": "none", "formation_energy_with_spin_orbit_eV_per_atom": -1.838, "band_gap_with_spin_orbit_eV": 2.31, "least_direct_gap_with_spin_orbit_eV": 2.31, "dimensions_of_bonding": 3, "is_polar": true, "nearest_neighbours_Å": {"Zr–Br": 2.63, "Zr–I": 2.88, "Cs–Br": 3.86}, "neighbours": {"Cs": "10 Br (4 at 3.86, 2 at 3.88 and 4 at 3.89 Å) and 2 I at 3.88 Å [CsBr₁₀I₂ cuboctahedron]", "Zr": "5 Br at 2.63 Å and 1 I at 2.88 Å [ZrBr₅I octahedron]", "I": "1 Zr at 2.88 Å and 4 Cs at 3.88 Å", "Br1": "1 Zr at 2.63 Å and 4 Cs at 3.88 Å", "Br2": "1 Zr at 2.63 Å and 4 Cs (2 at 3.86 and 2 at 3.89 Å)"}, "lowest_mixture_of_other_formulas": [{"formula": "Cs2ZrBr6", "space_group": "Fm-3m", "share_of_atoms": 0.833, "formation_energy_eV_per_atom": -1.925, "structure_is_by_analogy": true}, {"formula": "Cs2ZrI6", "space_group": "Fm-3m", "share_of_atoms": 0.167, "formation_energy_eV_per_atom": -1.472, "structure_is_from": "the Materials Project"}], "energy_above_that_mixture_meV_per_atom": 7}, "structure": {"cell": {"a": 7.752, "c": 10.943}, "sites": [["Cs", "4b", 0, 0.5, 0], ["Zr", "2a", 0, 0, 0.2469], ["I", "2a", 0, 0, 0.51], ["Br", "2a", 0, 0, 0.0067], ["Br", "8c", 0.2399, 0.2399, 0.2515]], "relaxed_in": "r²SCAN+rVV10", "before_relaxation": {"source": "a calculated one from the Alexandria database", "space_group": "I4mm", "cell": {"a": 8.061, "c": 11.343}, "sites": [["Cs", "4b", 0, 0.5, 0], ["Zr", "2a", 0, 0, 0.2476], ["I", "2a", 0, 0, 0.5044], ["Br", "2a", 0, 0, 0.0141], ["Br", "8c", 0.2327, 0.2327, 0.2513]]}}, "notes_on_the_results": {"notes": ["The formation energy is relative to bcc Cs, ω-Zr (lower in r²SCAN+rVV10 than its usual form), solid I₂ and solid Br₂.", "No moments survive from a start with parallel spins.", "The band gap is indirect, from Γ to the zone-boundary point k = (0.5, 0.5, 0). The least direct gap lies at Γ. Here k is in the reciprocal axes of the conventional cell."], "on_the_method": {"known_error": "On compounds with a large volume per atom in our tests, it missed measured formation enthalpies by 0.06 eV per atom and volumes by 1.7% on average. Its competing phases and elements may have used any of our builds. Put on one zero, their energies agreed within 0.13 meV per atom in nine of ten, but about one magnetic run in fifty ended in another state."}}, "run_times": {"relaxation_and_ground_state": ["The learned potential PET-MAD, first guess at the structure, which DFT may not use (9 atoms): 18 s on 4 vCPUs (AMD EPYC).", "r²SCAN+rVV10 single point, 2 runs (9 atoms, 3×3×3 k-mesh): 10 s and 16 s (spin-polarised) on 4 vCPUs (Intel Xeon).", "r²SCAN+rVV10 relaxation (9 atoms, 3×3×3 k-mesh, 7 steps): 37 s on 4 vCPUs (Intel Xeon).", "r²SCAN+rVV10 relaxation (9 atoms, 5×5×5 k-mesh, 2 steps): 6 s on 16 vCPUs (Intel Xeon).", "r²SCAN+rVV10 single point with band energies, 2 runs (9 atoms, 3×3×3 k-mesh): 9 s (bands at 38 k-points) and 12 s (bands at 15 k-points) on 4 vCPUs.", "r²SCAN+rVV10+SOC single point with band energies, 2 runs (9 atoms, 3×3×3 k-mesh): 17 s (bands at 9 k-points) and 17 s (with a search for the band edges over many further k-points) on 16 vCPUs (Intel Xeon).", "Together these used 17 vCPU-minutes."]}}